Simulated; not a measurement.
{"material": "amorphous SiO₂/largely crystalline HfO₂ with an oxide layer of 75% U and 25% Yb", "family": "dipole layers between amorphous silica and largely crystalline hafnia", "design": {"dopant": "U", "codopant": "Yb", "share": 25}, "added_cations_1e14_per_cm2": {"U": 5.44, "Yb": 1.81}, "method": "Learned potentials made this structure. NEP89 quenched the two films, and PET-MAD relaxed them, and then, with every mass set to 25 u, melted the middle of the stack at 5000 K, held it at 3200 K for 4.5 ps, cooled it to 1400 K in 9 ps and then to 100 K, and relaxed it. r²SCAN in VASP at 420 eV (PAW, Γ point, dipole correction) then relaxed it for up to 12 steps, towards 0.12 eV/Å. Atoms tagged 0 stayed where the potentials put them, and those tagged 2 moved as one body. A threshold shift is the vacuum step of a blank, which is the same stack with a layer of HfO₂, less this stack's. The learned potential is poor for open 4f shells, so it melted Lu in place of Yb, and only the DFT relaxation tells the two apart. There Yb is trivalent, with its 4f electrons held in the core, so their levels are left out of the gap. Our DFT code has no PAW file of Eu, Gd or Yb with 4f in the core, so VASP calculated these cells. The undoped ones are our DFT code's.", "check_against_measurements": "This method missed its check: for six elements, differences between mean shifts were 0.32 V off, where 0.25 was allowed and predicting no change gives 0.44. That supports a large change's direction, and not its size. The other quantities are unchecked. No measured shift was compared for U. No measured shift was compared for Yb.", "limits": "There is no silicon channel, gate metal or fixed charge, and the layer was put at the interface by hand. The potentials have no explicit long-range electrostatics. PET-MAD's energies favour large dipoles more than r²SCAN's do, so it probably exaggerates differences between layers. The slab's free faces can set its gap. The melt's height is fixed by an assumed volume for each oxide, which the added thickness mostly repeats.", "note": "This is one small glass. Its step scatters from glass to glass by 0.6 to 1.2 V, depending on the layer, so only the mean of many is a prediction. A state's shares are of its weight inside VASP's PAW spheres, and another division would give other shares.", "zero_of_the_shifts": "The blank only adds HfO₂ to HfO₂, which should shift nothing, yet its vacuum step lies 0.26 ± 0.05 V from that of the stack with no layer, for an unknown cause. So the zero of these shifts is unsure by about that much, and those from the blank were mostly more negative than the measured ones. This layer's mean shift is negative from the blank and positive from the stack with no layer, so the calculation doesn't show which way it moves a threshold.", "threshold_shift_of_all_cells_V": {"mean": -0.079, "standard_error": 0.065, "cells": 127, "mean_from_the_stack_with_no_layer": 0.186}, "r2SCAN": {"vacuum_step_hafnia_less_silica_eV": -0.975, "slab_gap_eV": 1.441, "highest_filled_state_shares": {"O": 0.93, "Si": 0.0, "Hf": 0.06, "U": 0.01, "Yb": 0.0}, "lowest_empty_state_shares": {"O": 0.03, "Si": 0.0, "Hf": 0.01, "U": 0.96, "Yb": 0.0}, "threshold_shift_V": -0.816, "largest_force_left_eV_per_angstrom": 0.398, "dopants": {"U": {"effective_coordination_number": 4.59, "oxygen_bond_angstrom": 2.026, "share_of_its_oxygens_on_Si": 0.14, "share_of_its_oxygens_on_Hf": 0.71}, "Yb": {"effective_coordination_number": 4.7, "oxygen_bond_angstrom": 2.169, "share_of_its_oxygens_on_Si": 0.5, "share_of_its_oxygens_on_Hf": 0.3}}, "Si_O_Si_bridges": 41, "oxygens_on_one_Si": 14, "O_O_bonds": 0}, "structure_from_the_learned_potentials": {"cell_angstrom": [10.5, 10.5, 30.0], "elements": "O O Si O Si O Si O O O O Si O Si O O Si O O O O O O Si O O O O Si O O O Si Si Si O O Si O O Si O Si O O Si Si O O Si O Si Si O Si Si O O O O O O O O O O O Si O O Si Si Hf O O Hf O Hf Hf O O O O O O Hf O Hf O O O O O Hf Hf O Hf Hf O O Hf Hf O O Hf Hf Hf O O Hf O Hf O O O O O O Hf Hf O O O Hf O Hf O O O O O O O O O O O O Hf O O O Hf Hf O O O O U U U O O O Yb O U U O O O O O O O O O O O Yb U O O", "tags": "11100011000100101010111111001111011110100100110001010000101110011011010122222211221222221121222212211121121121211122221212121121112111112112112111111111111111111111111111111", "positions_angstrom": [[7.457, 3.106, 10.564], [3.312, 5.333, 10.085], [2.023, 8.125, 11.039], [10.055, 2.446, 8.908], [4.059, 4.326, 5.958], [10.076, 6.903, 7.749], [3.371, 5.75, 11.65], [0.035, 0.916, 12.083], [9.13, 8.247, 5.871], [6.52, 6.773, 7.712], [8.006, 0.011, 5.803], [4.876, 9.362, 10.423], [5.602, 4.932, 5.892], [1.937, 6.441, 5.65], [1.354, 7.59, 9.671], [5.473, 0.71, 6.54], [6.233, 5.979, 11.777], [7.048, 4.171, 7.944], [2.099, 9.929, 15.439], [9.766, 10.467, 7.656], [8.936, 0.326, 10.091], [5.318, 8.16, 9.441], [4.63, 0.351, 9.816], [3.364, 1.314, 9.438], [4.572, 6.972, 18.527], [8.825, 9.16, 12.11], [3.003, 5.303, 5.112], [2.064, 6.485, 7.275], [9.125, 0.277, 11.686], [6.309, 3.908, 15.132], [1.314, 4.253, 8.834], [4.753, 6.593, 11.715], [3.913, 1.186, 6.384], [7.497, 8.506, 11.405], [7.583, 4.327, 9.534], [3.56, 2.905, 9.648], [3.149, 4.642, 12.835], [9.46, 9.825, 6.166], [6.743, 5.539, 10.297], [7.665, 1.368, 7.997], [1.809, 9.397, 5.907], [7.922, 8.016, 9.912], [6.841, 5.403, 6.889], [6.835, 9.361, 7.916], [1.11, 9.246, 11.722], [10.466, 3.838, 9.644], [6.793, 7.977, 8.771], [0.389, 10.054, 5.382], [3.007, 0.001, 5.675], [1.209, 8.839, 16.246], [3.948, 2.685, 5.665], [2.94, 4.245, 8.942], [1.074, 7.456, 8.11], [0.328, 6.162, 5.345], [9.141, 1.09, 8.672], [9.542, 6.713, 6.223], [0.796, 9.507, 17.641], [3.537, 4.511, 7.438], [6.173, 9.441, 11.436], [6.147, 1.071, 14.646], [9.16, 4.788, 9.419], [3.166, 1.264, 7.83], [1.465, 8.93, 7.47], [0.334, 3.83, 11.229], [3.45, 8.873, 10.971], [2.218, 7.992, 5.145], [2.16, 6.799, 11.955], [7.152, 5.098, 15.963], [8.254, 5.712, 6.109], [2.088, 0.826, 10.33], [6.946, 0.243, 7.046], [1.536, 0.342, 11.795], [9.854, 8.839, 24.451], [2.85, 2.342, 22.882], [8.099, 4.746, 24.878], [8.102, 0.931, 23.363], [9.848, 2.344, 22.879], [4.601, 0.931, 23.366], [9.589, 2.452, 17.215], [8.233, 1.115, 21.237], [2.85, 7.589, 22.866], [1.102, 9.983, 24.883], [5.353, 2.263, 12.348], [8.105, 9.988, 24.884], [9.852, 5.062, 23.063], [6.352, 8.84, 24.455], [6.35, 10.316, 23.073], [1.103, 6.177, 23.346], [2.162, 7.504, 16.636], [1.175, 6.276, 21.253], [4.598, 9.987, 24.888], [10.239, 6.462, 18.882], [9.857, 7.59, 22.863], [2.852, 3.595, 24.464], [6.351, 3.598, 24.459], [8.1, 2.302, 24.835], [0.934, 10.456, 19.344], [9.85, 3.596, 24.461], [9.853, 10.316, 23.067], [1.132, 3.632, 20.811], [4.727, 4.875, 18.322], [9.882, 2.412, 20.789], [4.603, 2.3, 24.839], [1.142, 2.825, 13.762], [9.999, 7.349, 20.699], [1.102, 0.93, 23.361], [8.072, 10.186, 19.591], [4.584, 3.599, 20.127], [1.102, 7.541, 24.821], [8.587, 5.177, 18.996], [1.102, 4.74, 24.879], [4.318, 4.565, 14.541], [7.855, 1.744, 16.636], [5.927, 5.841, 16.747], [6.352, 5.063, 23.058], [8.104, 7.547, 24.817], [6.347, 2.342, 22.879], [2.854, 5.06, 23.065], [4.175, 7.168, 16.359], [8.102, 6.18, 23.344], [7.934, 6.309, 15.211], [4.603, 4.744, 24.88], [0.629, 1.883, 16.183], [2.851, 8.838, 24.454], [10.081, 9.265, 20.156], [4.76, 10.465, 19.467], [1.097, 2.297, 24.836], [0.562, 5.024, 15.235], [7.738, 8.547, 20.716], [4.621, 0.612, 17.484], [6.354, 7.593, 22.865], [8.16, 4.417, 17.049], [0.8, 1.026, 21.161], [5.504, 8.601, 16.257], [4.256, 5.954, 21.172], [7.771, 7.104, 18.261], [4.605, 7.546, 24.817], [4.377, 6.51, 14.528], [6.289, 2.511, 20.704], [2.852, 10.314, 23.07], [8.598, 9.732, 17.723], [2.832, 10.304, 19.487], [4.602, 6.179, 23.344], [2.152, 1.357, 14.905], [7.974, 0.964, 12.523], [8.183, 3.488, 20.161], [10.049, 6.088, 12.809], [4.847, 8.765, 20.725], [2.744, 4.677, 20.854], [0.4, 4.465, 13.28], [5.769, 1.78, 16.295], [10.445, 8.218, 15.437], [6.085, 4.811, 12.853], [6.422, 5.411, 19.461], [1.163, 5.537, 17.293], [2.469, 0.724, 13.016], [7.02, 2.783, 12.75], [7.498, 8.349, 16.727], [2.663, 4.986, 18.838], [3.744, 2.557, 15.224], [6.32, 9.2, 18.758], [6.595, 1.163, 19.285], [4.894, 1.09, 21.177], [7.792, 9.083, 15.01], [8.672, 3.531, 13.338], [7.266, 7.165, 12.315], [10.264, 4.003, 18.307], [3.52, 5.052, 16.478], [5.536, 3.157, 17.681], [9.114, 7.632, 13.973], [6.059, 7.426, 20.088], [9.84, 1.35, 18.959], [8.47, 6.1, 20.966]]}, "structure_after_r2SCAN": {"cell_angstrom": [10.5, 10.5, 30.0], "elements": "O O Si O Si O Si O O O O Si O Si O O Si O O O O O O Si O O O O Si O O O Si Si Si O O Si O O Si O Si O O Si Si O O Si O Si Si O Si Si O O O O O O O O O O O Si O O Si Si Hf O O Hf O Hf Hf O O O O O O Hf O Hf O O O O O Hf Hf O Hf Hf O O Hf Hf O O Hf Hf Hf O O Hf O Hf O O O O O O Hf Hf O O O Hf O Hf O O O O O O O O O O O O Hf O O O Hf Hf O O O O U U U O O O Yb O U U O O O O O O O O O O O Yb U O O", "tags": "11100011000100101010111111001111011110100100110001010000101110011011010122222211221222221121222212211121121121211122221212121121112111112112112111111111111111111111111111111", "positions_angstrom": [[7.379, 3.123, 10.593], [3.287, 5.373, 10.033], [2.044, 8.125, 11.033], [10.055, 2.446, 8.908], [4.059, 4.326, 5.958], [10.076, 6.903, 7.749], [3.369, 5.737, 11.607], [0.064, 0.903, 12.132], [9.13, 8.247, 5.871], [6.52, 6.773, 7.712], [8.006, 0.011, 5.803], [4.876, 9.387, 10.41], [5.602, 4.932, 5.892], [1.937, 6.441, 5.65], [1.356, 7.591, 9.674], [5.473, 0.71, 6.54], [6.293, 6.006, 11.706], [7.048, 4.171, 7.944], [2.518, 9.746, 15.354], [9.766, 10.467, 7.656], [8.993, 0.313, 10.076], [5.321, 8.172, 9.444], [4.63, 0.381, 9.818], [3.348, 1.327, 9.437], [4.727, 6.911, 18.195], [8.87, 9.164, 12.047], [3.003, 5.303, 5.112], [2.064, 6.485, 7.275], [9.18, 0.27, 11.658], [6.571, 3.829, 14.989], [1.3, 4.266, 8.811], [4.786, 6.522, 11.658], [3.913, 1.186, 6.384], [7.508, 8.554, 11.368], [7.585, 4.323, 9.525], [3.529, 2.919, 9.651], [3.131, 4.554, 12.72], [9.46, 9.825, 6.166], [6.779, 5.584, 10.222], [7.665, 1.368, 7.997], [1.809, 9.397, 5.907], [7.942, 8.049, 9.887], [6.841, 5.403, 6.889], [6.835, 9.361, 7.916], [1.11, 9.231, 11.724], [10.492, 3.812, 9.656], [6.793, 7.977, 8.771], [0.389, 10.054, 5.382], [3.007, 0.001, 5.675], [1.455, 8.676, 15.938], [3.948, 2.685, 5.665], [2.924, 4.257, 8.924], [1.074, 7.456, 8.11], [0.328, 6.162, 5.345], [9.141, 1.09, 8.672], [9.542, 6.713, 6.223], [0.853, 9.236, 17.304], [3.537, 4.511, 7.438], [6.182, 9.475, 11.416], [6.36, 1.008, 14.578], [9.171, 4.752, 9.49], [3.166, 1.264, 7.83], [1.465, 8.93, 7.47], [0.434, 3.715, 11.227], [3.461, 8.892, 10.969], [2.218, 7.992, 5.145], [2.212, 6.819, 11.963], [7.393, 5.067, 15.763], [8.254, 5.712, 6.109], [2.082, 0.823, 10.338], [6.946, 0.243, 7.046], [1.567, 0.32, 11.811], [9.943, 8.856, 24.025], [2.939, 2.358, 22.457], [8.188, 4.762, 24.452], [8.191, 0.948, 22.937], [9.937, 2.36, 22.454], [4.69, 0.948, 22.94], [9.895, 2.587, 16.894], [8.294, 1.085, 20.812], [2.939, 7.606, 22.44], [1.191, 10.0, 24.457], [5.243, 2.627, 12.752], [8.194, 10.004, 24.458], [9.941, 5.079, 22.638], [6.441, 8.857, 24.029], [6.439, 10.333, 22.648], [1.192, 6.194, 22.92], [2.275, 7.255, 16.348], [1.268, 6.296, 20.826], [4.687, 10.004, 24.463], [10.24, 6.377, 18.576], [9.946, 7.606, 22.438], [2.941, 3.612, 24.038], [6.44, 3.615, 24.033], [8.188, 2.318, 24.409], [0.997, 10.467, 18.841], [9.939, 3.612, 24.036], [9.942, 10.333, 22.642], [1.195, 3.662, 20.674], [4.85, 4.843, 18.054], [9.979, 2.432, 20.316], [4.692, 2.316, 24.414], [1.274, 2.604, 13.851], [10.07, 7.401, 20.338], [1.191, 0.947, 22.936], [8.198, 10.219, 19.202], [4.598, 3.55, 19.802], [1.191, 7.558, 24.396], [8.565, 5.117, 18.857], [1.191, 4.756, 24.454], [4.532, 4.318, 14.246], [8.217, 1.83, 16.286], [6.179, 5.89, 16.483], [6.441, 5.08, 22.632], [8.194, 7.564, 24.391], [6.436, 2.359, 22.453], [2.942, 5.076, 22.64], [4.287, 6.996, 15.997], [8.191, 6.197, 22.918], [8.193, 6.275, 15.022], [4.692, 4.761, 24.454], [1.094, 1.664, 16.361], [2.94, 8.855, 24.028], [10.214, 9.273, 19.732], [4.786, 10.397, 19.132], [1.186, 2.313, 24.41], [0.378, 4.459, 15.467], [7.891, 8.594, 20.366], [4.642, 0.657, 17.191], [6.443, 7.609, 22.439], [8.419, 4.442, 16.871], [0.886, 1.055, 20.651], [5.542, 8.525, 15.888], [4.328, 5.931, 20.763], [7.815, 7.055, 18.163], [4.694, 7.563, 24.391], [4.508, 6.298, 14.233], [6.371, 2.47, 20.295], [2.941, 10.331, 22.644], [8.637, 9.59, 17.33], [2.878, 10.193, 19.09], [4.691, 6.195, 22.919], [2.488, 1.196, 14.941], [7.932, 0.943, 12.377], [8.156, 3.492, 20.038], [10.223, 5.837, 12.856], [4.924, 8.716, 20.382], [2.82, 4.628, 20.52], [0.508, 4.2, 13.315], [6.09, 1.728, 16.267], [10.833, 8.158, 14.909], [6.34, 4.853, 12.803], [6.486, 5.332, 19.243], [1.139, 5.556, 17.186], [2.567, 0.635, 13.0], [7.108, 2.768, 12.776], [7.444, 8.221, 16.488], [2.731, 4.923, 18.488], [4.023, 2.456, 15.13], [6.375, 9.152, 18.39], [6.668, 1.097, 18.845], [4.962, 1.053, 20.766], [8.005, 8.94, 14.801], [8.893, 3.353, 13.279], [7.3, 7.201, 12.252], [10.259, 3.762, 18.524], [3.873, 4.892, 16.204], [5.942, 3.21, 17.581], [9.296, 7.605, 13.721], [6.201, 7.416, 19.795], [9.787, 1.258, 18.541], [8.516, 6.156, 20.68]]}, "run_times": ["melt and quench of 2 cells with the learned potential PET-MAD, 64 runs (173 atoms): 2,969 to 5,810 s each on 4 vCPUs (AMD EPYC, Intel Xeon).", "r²SCAN relaxation in VASP, 127 runs (173 atoms): 1,730 to 6,597 s each on 16 vCPUs (AMD EPYC, Intel Xeon).", "HSE06 single point in VASP, 4 runs (173 atoms): 1,782 to 3,195 s each on 16 vCPUs (AMD EPYC, Intel Xeon).", "r²SCAN relaxation in VASP, with no result as it passed its time limit: 24,004 s on 16 vCPUs (Intel Xeon)."]}